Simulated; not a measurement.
{"formula": "K3YbSi2O7", "space_group": "P6_3/mcm", "property": "effective masses", "method": {"name": "r²SCAN without spin–orbit coupling or phonons, as the bare bands' conductivity masses, averaged over each edge's carriers at 300 K", "program": "The DFT code and BoltzTraP2 26.3.1"}, "notes": ["A carrier's mass is the harmonic mean over directions.", "The distance to the next band is the least at one k-point, among the states within 0.1 eV of the edge.", "The masses are averaged over magnetic domains.", "Spin–orbit coupling on its heavy atoms can change the masses markedly.", "The moments are held in their order, which a real crystal may have lost at 300 K. Another order, even of nearly the same energy, can halve or double a heavy mass.", "Values are capped at 50 mₑ. A heavier mass is only rough, and the interpolation's noise can make it far too light.", "The remaining notes are on the crystal's structure and ground state.", "r²SCAN binds trivalent Yb too weakly, by about 0.6 eV for each Yb atom beyond its usual error, and divalent YbCl₂ by 0.4, in our tests against measurement. It also puts Yb's filled 4f levels too high, which narrows the gap of a compound of divalent Yb or closes it.", "Beside the open 4f shell of trivalent Ce, Eu or Yb, the gap in r²SCAN usually opens at the 4f levels, and was 4 to 8 times too narrow in our tests on five oxides.", "With spin–orbit coupling a gap in r²SCAN is usually too narrow, so it needn't be nearer the real one than the gap without.", "r²SCAN can choose the wrong magnetic order, or give one to a crystal that really has none."], "caution": "Some of these results are doubtful; see the notes after them.", "values": {"electron_mass_mₑ": "over 50", "electron_masses_by_direction_mₑ": {"in the ab plane": "over 50", "along c": "over 50"}, "electron_density_of_states_mass_mₑ": 16, "effective_density_of_conduction_states_at_300_K_per_cm3": 1.6e+21, "distance_to_the_next_conduction_band_of_its_spin_eV": 0.0, "hole_mass_mₑ": "over 50", "hole_masses_by_direction_mₑ": {"in the ab plane": "over 50", "along c": "over 50"}, "hole_density_of_states_mass_mₑ": 21, "effective_density_of_valence_states_at_300_K_per_cm3": 2.3e+21, "distance_to_the_next_valence_band_of_its_spin_eV": 0.0}, "structure": {"cell": {"a": 9.793, "c": 14.242}, "sites": [["K", "2b", 0, 0, 0], ["K", "4c", "1/3", "2/3", 0.25], ["K", "12k", 0.3322, 0, 0.0912], ["Yb", "2a", 0, 0, 0.25], ["Yb", "4d", "1/3", "2/3", 0], ["Si", "12k", 0.3421, 0, 0.6424], ["O", "6g", 0.5902, 0, 0.25], ["O", "12k", 0.1768, 0, 0.6484], ["O", "24l", 0.1563, 0.4782, 0.5908]], "relaxed_in": "r²SCAN", "starting_structure": "a measured one from the Crystallography Open Database"}, "ground_state": {"method": "r²SCAN", "program": "dft", "energy_above_hull_meV_per_atom": 0, "magnetic_order": "antiferromagnetic", "kind_of_order_is_decided_in_this_method": false}, "notes_on_the_results": {"notes": ["Electrons: 25000 mₑ in the ab plane and 7800 along c, with a harmonic mean of 15000. Their density-of-states mass, with all bands and valleys, is 15.8 mₑ. Two bands of one spin meet at the edge, to within 5 meV.", "Holes: 120 mₑ in the ab plane and 360 along c, with a harmonic mean of 160. Their density-of-states mass, with all bands and valleys, is 20.5 mₑ. Two bands of one spin meet at the edge, to within 5 meV.", "The gap of these bands, 0.74 eV, is well under HSE06's, 4.55, so their edges may be other states than the real ones, or have other shapes.", "The magnetic cell is twice as large as the crystal's primitive cell. That folds the bands, so the next band can be the same one, brought from another wavevector.", "A check of the slopes at some points suggests that the interpolation makes the electrons about 8% too light.", "A check of the slopes at some points suggests that the interpolation makes the holes about 12% too heavy.", "The remaining notes are on the crystal's structure and ground state.", "The magnetic order is undecided, since the states that were compared may fill their orbitals differently.", "The ground state's band edges weren't searched for again with spin–orbit coupling, so its gap with that may be too wide."], "on_the_method": {"known_error": "We have no test on magnets or on bands as narrow as its electrons' and holes', whose masses depend strongly on the functional, and whose real carriers often hop as small polarons."}}, "run_times": {"this_property": ["r²SCAN single point with band energies, 13 runs (156 atoms, 24 k-points, spin-polarised): from 2.6 min (bands at 1 k-point) to 38 min (bands at 64 k-points) on 16 vCPUs, summing to 3.4 h.", "BoltzTraP2, band interpolation and Boltzmann transport (156 atoms, 54 bands, 10 irreducible k-points): 3 s on 4 vCPUs (AMD EPYC).", "Together these used 54 vCPU-hours."]}}